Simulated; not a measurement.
{"formula": "CsKCdI4", "space_group": "P2_1/m", "property": "relaxed structure and formation energy", "method": {"name": "r²SCAN+rVV10", "program": "our DFT code"}, "notes": ["A learned potential took the relaxation's first steps, and DFT finished it. No distortion of lower symmetry was looked for, except any that an order of spins or orbitals brings, so the crystal may be unstable against one.", "The values with spin–orbit coupling rest on a further run, with no atom moved. All the others leave it out. In our tests on six compounds, our DFT code and VASP differed by 0.01 eV per atom on average in the coupling's effect on the formation energy.", "The hull is built from a list of measured and predicted phases of these elements, in the same method. Most of those were relaxed by a learned potential and then loosely by DFT, which in a few left the potential's cell as it was.", "A label such as I1 counts that element's sites, in the structure's order.", "The formation energy is relative to bcc Cs, bcc K, hcp Cd and solid I₂.", "Our list of phases has no other structure of this formula, so none was compared.", "The gap of a halide in r²SCAN+rVV10 is typically 25 to 35% too narrow, by our tests.", "With spin–orbit coupling a gap in r²SCAN+rVV10 is usually too narrow, so it needn't be nearer the real one than the gap without."], "values": {"formation_energy_eV_per_atom": -1.306, "energy_above_hull_meV_per_atom": 6, "cohesive_energy_eV_per_atom": 2.57, "band_gap_eV": 3.31, "gap_is_direct": true, "least_direct_gap_eV": 3.31, "density_g_per_cm3": 4.16, "volume_Å3_per_atom": 45.16, "magnetic_order": "none", "formation_energy_with_spin_orbit_eV_per_atom": -1.292, "band_gap_with_spin_orbit_eV": 3.1, "least_direct_gap_with_spin_orbit_eV": 3.1, "dimensions_of_bonding": 3, "is_polar": false, "nearest_neighbours_Å": {"Cd–I": 2.77, "K–I": 3.48, "Cs–I": 3.73}, "neighbours": {"Cs": "8 I at 3.73 to 4.28 Å [1 more I at 4.80 Å]", "K": "6 I at 3.48 to 3.62 Å [KI₆ trigonal prism]", "Cd": "4 I (1 at 2.77, 1 at 2.79 and 2 at 2.80 Å) [CdI₄ tetrahedron, angles 101 to 116°]", "I1": "1 Cd at 2.79 Å, 1 K at 3.62 Å and 3 Cs (1 at 3.88 and 2 at 4.28 Å)", "I2": "1 Cd at 2.77 Å, 1 K at 3.48 Å and 1 Cs at 3.73 Å", "I3": "1 Cd at 2.80 Å, 2 K at 3.56 and 3.61 Å and 2 Cs at 3.87 and 3.92 Å"}, "lowest_mixture_of_other_formulas": [{"formula": "Cs2CdI4", "space_group": "P2_1/m", "share_of_atoms": 0.5, "formation_energy_eV_per_atom": -1.352, "structure_is_from": "the Materials Project"}, {"formula": "K3Cd2I7", "space_group": "Pmc2_1", "share_of_atoms": 0.429, "formation_energy_eV_per_atom": -1.202, "structure_is_by_analogy": true}, {"formula": "KI", "space_group": "Fm-3m", "share_of_atoms": 0.071, "formation_energy_eV_per_atom": -1.693, "structure_is_from": "the Materials Project"}], "energy_above_that_mixture_meV_per_atom": 6}, "structure": {"cell": {"a": 7.907, "b": 8.209, "c": 10.276, "beta": 108.6}, "sites": [["Cs", "2e", 0.26, 0.25, 0.4414], ["K", "2e", 0.2685, 0.25, 0.942], ["Cd", "2e", 0.7167, 0.25, 0.8159], ["I", "2e", 0.8991, 0.25, 0.624], ["I", "2e", 0.9288, 0.25, 0.0889], ["I", "4f", 0.4785, 0.5125, 0.7648]], "relaxed_in": "r²SCAN+rVV10", "before_relaxation": {"source": "a calculated one from the Alexandria database", "space_group": "P2_1/m", "cell": {"a": 8.324, "b": 8.455, "c": 10.475, "beta": 107.87}, "sites": [["Cs", "2e", 0.2494, 0.25, 0.4388], ["K", "2e", 0.2691, 0.25, 0.9426], ["Cd", "2e", 0.7216, 0.25, 0.8164], ["I", "2e", 0.9109, 0.25, 0.6339], ["I", "2e", 0.9293, 0.25, 0.0833], ["I", "4f", 0.4925, 0.5077, 0.7641]]}}, "notes_on_the_results": {"notes": ["No moments survive from a start with parallel spins.", "The band gap is direct, at Γ."], "on_the_method": {"known_error": "On compounds with a large volume per atom in our tests, it missed measured formation enthalpies by 0.06 eV per atom and volumes by 1.7% on average. Its competing phases and elements may have used any of our builds. Put on one zero, their energies agreed within 0.13 meV per atom in nine of ten, but about one magnetic run in fifty ended in another state."}}, "run_times": {"relaxation_and_ground_state": ["The learned potential PET-MAD, first guess at the structure, which DFT may not use (14 atoms): 16 s on 4 vCPUs (AMD EPYC).", "Our DFT code, r²SCAN+rVV10 single point, 2 runs (14 atoms): 16 s (12 k-points) and 53 s (16 k-points, spin-polarised) on 4 vCPUs (Intel Xeon).", "Our DFT code, r²SCAN+rVV10 relaxation, 2 runs (14 atoms): 11 s (16 k-points, 7 steps) and 24 s (72 k-points, 2 steps) on 16 vCPUs (Intel Xeon).", "Our DFT code, r²SCAN+rVV10 single point with band energies, 2 runs (14 atoms, 16 k-points): 13 s (bands at 11 k-points) and 26 s (bands at 68 k-points) on 16 vCPUs (Intel Xeon).", "Our DFT code, r²SCAN+rVV10+SOC single point with band energies, 2 runs (14 atoms, 12 k-points): 26 s (bands at 11 k-points) and 34 s (with a search for the band edges over many further k-points) on 16 vCPUs (Intel Xeon).", "Together these used 41 vCPU-minutes."]}}